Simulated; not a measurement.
{"formula": "WFe5Ir6", "space_group": "Immm", "property": "magnetic ground state among collinear orders", "method": {"name": "r²SCAN", "program": "dft", "known_error": "On metals of V to Ni other than oxides and halides in our tests, it told rightly whether a magnet has a net moment or is an antiferromagnet in 82 of 96, made strong magnets' net moments 14% too large on average, and gave moments to 13 of 22 that have no magnetic order. Its competing phases and elements may have used any of our builds. Put on one zero, their energies agreed within 0.13 meV per atom in nine of ten, but about one magnetic run in fifty ended in another state."}, "notes": ["The moments are spins alone, and a site's is that within a sphere whose radius is about 0.4 of its atom's shortest bond.", "A label such as Fe1 counts that element's sites, in the structure's order.", "The values with spin–orbit coupling rest on a further run, with no atom moved and the spins started along c. All the others leave it out.", "r²SCAN puts the magnetic metals Cr, Fe and Co too low in energy beside many of their compounds, so one that has been made can seem unstable, most of all where that element is among its competing phases.", "Plain r²SCAN's moments in the antiferromagnetic metals that we tested were about right where the measured ones are large, but 1 to 2 μB too high where those are about 2 μB or less. Plain r²SCAN also gives moments, small or large, to many metals that have no magnetic order."], "caution": "Some of these results are doubtful; see the notes after them.", "structure": {"cell": {"a": 3.94, "b": 7.024, "c": 11.782}, "sites": [["W", "2a", 0, 0, 0], ["Fe", "2d", 0.5, 0, 0.5], ["Fe", "4i", 0, 0, 0.3264], ["Fe", "4j", 0.5, 0, 0.1581], ["Ir", "4h", 0, 0.2394, 0.5], ["Ir", "8l", 0, 0.255, 0.1675]], "relaxed_in": "r²SCAN", "starting_structure": "a calculated one from the Alexandria database"}, "values": {"magnetic_order": "antiferromagnetic", "kind_of_order_is_decided_in_this_method": true, "net_moment_μB_per_formula_unit": 0.0, "site_moments_μB": {"Fe1": [3.27, -3.27], "Fe2": [3.21, -3.21], "Fe3": [3.01, -3.01], "Ir2": [0.04, -0.04]}, "with_spin_orbit": {"sizes_of_spin_moments_μB": {"Fe": {"from": 2.99, "to": 3.25}}}, "without_it_on_the_same_k_points": {"sizes_of_spin_moments_μB": {"Fe": {"from": 3.01, "to": 3.27}}}, "list_of_orders": [{"order": "the ground state's order (spins opposed in half of the Fe2–Fe3 pairs at 2.81 Å, half of the Fe1–Fe2 pairs at 2.92 Å and none of the Fe2–Fe3 pairs at 3.49 Å)", "energy_meV_per_magnetic_atom": -88}, {"order": "spins opposed in all of the Fe2–Fe3 pairs at 2.81 Å, all of the Fe1–Fe2 pairs at 2.92 Å and all of the Fe2–Fe3 pairs at 3.49 Å", "energy_meV_per_magnetic_atom": -71}, {"order": "spins opposed in none of the Fe2–Fe3 pairs at 2.81 Å, none of the Fe1–Fe2 pairs at 2.92 Å and all of the Fe2–Fe3 pairs at 3.49 Å", "energy_meV_per_magnetic_atom": -50}, {"order": "parallel spins", "energy_meV_per_magnetic_atom": 0}]}, "ground_state": {"method": "r²SCAN", "program": "dft", "energy_above_hull_meV_per_atom": 61}, "notes_on_the_results": {"notes": ["By their coarse meshes of k-points, the list's energies can be several meV off.", "Spins are opposed in half of the Fe2–Fe3 pairs at 2.80 Å and in half of the Fe1–Fe2 pairs at 2.84 Å. The spins form alternating (101) layers, 1.2 Å apart.", "This is the lowest state found from 28 collinear starts. The list's distances and energies, per Fe, are from rougher runs with fewer k-points, on the structure relaxed from parallel spins. With the two compared states relaxed and with the full k-points, this state lies 111 meV per Fe below parallel spins. The list leaves out further states, from −28 up.", "In its magnetic order, a distortion strains the crystal by up to 0.2% and shifts atoms by up to 0.03 Å, which is averaged out in the structure that is given."]}}